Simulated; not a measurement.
{"formula": "Sc3Zr3MnAs2", "space_group": "P-62m", "property": "magnetic ground state among collinear orders", "method": {"name": "r²SCAN", "program": "dft", "known_error": "On metals of V to Ni other than oxides and halides in our tests, it told rightly whether a magnet has a net moment or is an antiferromagnet in 82 of 96, made strong magnets' net moments 14% too large on average, and gave moments to 13 of 22 that have no magnetic order. Its competing phases and elements may have used any of our builds. Put on one zero, their energies agreed within 0.13 meV per atom in nine of ten, but about one magnetic run in fifty ended in another state."}, "notes": ["The moments are spins alone, and a site's is that within a sphere whose radius is about 0.4 of its atom's shortest bond.", "Plain r²SCAN's moments in the antiferromagnetic metals that we tested were about right where the measured ones are large, but 1 to 2 μB too high where those are about 2 μB or less. Plain r²SCAN also gives moments, small or large, to many metals that have no magnetic order."], "caution": "Some of these results are doubtful; see the notes after them.", "values": {"magnetic_order": "antiferromagnetic", "kind_of_order_is_decided_in_this_method": true, "net_moment_μB_per_formula_unit": 0.0, "site_moments_μB": {"Sc": [0.08, -0.08, 0.02, -0.02], "Zr": [0.16, -0.16], "Mn": [2.73, -2.73]}, "list_of_orders": [{"order": "the ground state's order (spins opposed in none of the Mn–Mn pairs at 3.90 Å and 2/3 at 7.37 Å)", "energy_meV_per_magnetic_atom": -15.6}, {"order": "parallel spins", "energy_meV_per_magnetic_atom": 0}, {"order": "spins opposed in all of the Mn–Mn pairs at 3.90 Å and none at 7.37 Å", "energy_meV_per_magnetic_atom": 54}, {"order": "spins opposed in all of the Mn–Mn pairs at 3.90 Å and 2/3 at 7.37 Å", "energy_meV_per_magnetic_atom": 55}]}, "structure": {"cell": {"a": 7.382, "c": 3.889}, "sites": [["Sc", "3f", 0.4102, 0, 0], ["Zr", "3g", 0.7561, 0, 0.5], ["Mn", "1a", 0, 0, 0], ["As", "2d", "1/3", "2/3", 0.5]], "relaxed_in": "r²SCAN", "starting_structure": "a calculated one from the Open Quantum Materials Database"}, "ground_state": {"method": "r²SCAN", "program": "dft", "energy_above_hull_meV_per_atom": 76}, "notes_on_the_results": {"notes": ["By their coarse meshes of k-points, the list's energies can be several meV off.", "Spins are parallel out to 3.89 Å, and opposed in 2/3 of the Mn–Mn pairs at 7.38 Å and in none at 7.78 Å. The spins form alternating (100) layers, 6.4 Å apart.", "This is the lowest state found from five collinear starts. The list's distances and energies, per Mn, are from rougher runs with fewer k-points, on the structure relaxed from parallel spins. With the two compared states relaxed and with the full k-points, this state lies 16.9 meV per Mn below parallel spins. The list leaves out the state without moments, which lies at +443.", "In its magnetic order, a distortion shifts atoms by up to 0.01 Å, which is averaged out in the structure that is given."]}}